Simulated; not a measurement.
{"formula": "Ba3Pd3In", "space_group": "Cmcm", "property": "relaxed structure and formation energy", "method": {"name": "r²SCAN", "program": "dft", "known_error": "On alloys and other crystals with few anions or none in our tests, it missed measured formation enthalpies by 0.05 eV per atom and volumes by 1.5% on average. Its competing phases and elements may have used any of our builds. Put on one zero, their energies agreed within 0.13 meV per atom in nine of ten, but about one magnetic run in fifty ended in another state."}, "notes": ["A learned potential took the relaxation's first steps, and DFT finished it. No distortion of lower symmetry was looked for, except any that an order of spins or orbitals brings, so the crystal may be unstable against one.", "The hull is built from a list of measured and predicted phases of these elements, in the same method. Most of those were relaxed by a learned potential and then loosely by DFT, which in a few left the potential's cell as it was.", "In our tests the cohesive energies of 22 transition metals missed by 0.4 eV per atom on average, and a compound carries its elements' errors in proportion.", "The states at the Fermi level are averaged over about 0.1 eV.", "A label such as Ba1 counts that element's sites, in the structure's order.", "The formation energy is relative to bcc Ba, fcc Pd (ferromagnetic in r²SCAN, unlike the real metal; the moments lower that metal by about 10 meV per Pd atom) and tetragonal In.", "Our list of phases has no other structure of this formula, so none was compared."], "structure": {"cell": {"a": 4.603, "b": 11.81, "c": 15.117}, "sites": [["Ba", "4c", 0, 0.0056, 0.25], ["Ba", "8f", 0, 0.2833, 0.106], ["Pd", "4c", 0, 0.6923, 0.25], ["Pd", "8f", 0, 0.4307, 0.585], ["In", "4a", 0, 0, 0]], "relaxed_in": "r²SCAN", "before_relaxation": {"source": "a calculated one from the Alexandria database", "space_group": "Cmcm", "cell": {"a": 4.611, "b": 11.959, "c": 15.298}, "sites": [["Ba", "4c", 0, 0.0059, 0.25], ["Ba", "8f", 0, 0.2839, 0.1062], ["Pd", "4c", 0, 0.6974, 0.25], ["Pd", "8f", 0, 0.4293, 0.5864], ["In", "4a", 0, 0, 0]]}}, "values": {"formation_energy_eV_per_atom": -0.6, "energy_above_hull_meV_per_atom": 36, "cohesive_energy_eV_per_atom": 3.57, "band_gap_eV": 0.0, "states_at_fermi_level_per_eV_per_atom": 0.72, "unenhanced_sommerfeld_coefficient_mJ_per_K2_per_mol_of_atoms": 1.69, "density_g_per_cm3": 6.84, "volume_Å3_per_atom": 29.35, "magnetic_order": "none", "dimensions_of_bonding": 3, "is_polar": false, "nearest_neighbours_Å": {"Pd–In": 2.76, "Pd–Pd": 2.89, "Ba–Pd": 3.19}, "neighbours": {"Ba1": "7 Pd (2 at 3.19, 4 at 3.48 and 1 at 3.70 Å), 2 In at 3.78 Å and 6 Ba (2 at 3.94 and 4 at 4.11 Å)", "Ba2": "6 Pd at 3.34 to 3.43 Å, 3 In (1 at 3.71 and 2 at 3.80 Å) and 5 Ba (1 at 3.94, 2 at 4.02 and 2 at 4.11 Å)", "Pd1": "2 Pd at 2.89 Å (120° apart) and 7 Ba (2 at 3.19, 4 at 3.34 and 1 at 3.70 Å)", "Pd2": "2 In at 2.76 Å, 2 Pd at 2.89 and 3.05 Å and 6 Ba at 3.37 to 3.48 Å", "In": "4 Pd at 2.76 Å and 8 Ba (2 at 3.71, 2 at 3.78 and 4 at 3.80 Å) [icosahedron]"}, "lowest_mixture_of_other_formulas": [{"formula": "Ba2Pd2In", "space_group": "C2/c", "share_of_atoms": 0.714, "formation_energy_eV_per_atom": -0.656, "structure_is_by_analogy": true}, {"formula": "BaPd", "space_group": "P6_3/mmc", "share_of_atoms": 0.286, "formation_energy_eV_per_atom": -0.589, "structure_is_from": "the Materials Project"}], "energy_above_that_mixture_meV_per_atom": 36}, "notes_on_the_results": {"notes": ["No lower state came from starting with parallel or opposed spins. The relaxation ended with a net 0.38 μB in its cell of 14 atoms, which counts as only a trace, so the final run had no spin."]}, "run_times": {"relaxation_and_ground_state": ["The learned potential PET-MAD, first guess at the structure, which DFT may not use (14 atoms): 15 s on 4 vCPUs (AMD EPYC).", "r²SCAN single point, 2 runs (14 atoms): 15 s (96 k-points, light settings) and 22 s (24 k-points, spin-polarised) on 4 vCPUs (AMD EPYC).", "r²SCAN single point, 9 runs: from 14 s (14 atoms, 96 k-points, spin-polarised, light settings) to 1.9 min (28 atoms, 48 k-points, spin-polarised, light settings) on 16 vCPUs (AMD EPYC), summing to 6.8 min.", "r²SCAN relaxation, 2 runs (14 atoms, 120 k-points, spin-polarised, 5 steps): 50 to 54 s each on 16 vCPUs (AMD EPYC).", "r²SCAN single point with band energies (14 atoms, 180 k-points, bands at 112 k-points): 23 s on 16 vCPUs (AMD EPYC).", "Together these used 2.4 vCPU-hours."]}}